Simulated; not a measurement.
{"formula": "Mg6RhIr", "space_group": "Pmm2", "property": "Mössbauer parameters", "of": {"nucleus": "193Ir"}, "method": {"name": "r²SCAN", "program": "dft", "known_error": "These runs use's own PAW data, which differ from the ground state's."}, "notes": ["Spin–orbit coupling is left out, which can move the gradients at and beside Ir. In our tests it moved some heavy elements' by next to nothing, and Bi's in Bi₂Se₃ by over half."], "structure": {"cell": {"a": 4.635, "b": 5.813, "c": 5.099}, "sites": [["Mg", "1a", 0, 0, 0], ["Mg", "1d", 0.5, 0.5, 0.2645], ["Mg", "2g", 0, 0.2502, 0.4616], ["Mg", "2h", 0.5, 0.2469, 0.7986], ["Rh", "1b", 0, 0.5, 0.9454], ["Ir", "1c", 0.5, 0, 0.3109]], "relaxed_in": "r²SCAN", "starting_structure": "a calculated one from the Open Quantum Materials Database"}, "values": {"sites": {"Ir": {"isomer_shift_mm_per_s": 0.6, "quadrupole_splitting_mm_per_s": -0.59, "Vzz_1e21_V_per_m2": -3.59, "asymmetry": 0.59, "Vzz_axis": "along c"}}}, "ground_state": {"method": "r²SCAN", "program": "dft", "energy_above_hull_meV_per_atom": 39, "magnetic_order": "none"}, "notes_on_the_results": {"notes": ["The parameters are for atoms at rest. Velocities are for the γ ray of 73 keV. The splitting has the sign of eQVzz, for the ground level's tabulated quadrupole moment Q of +751 mb (Stone, IAEA, INDC(NDS)-0833, 2021).", "By Löwdin's projections in the DFT code, Ir's d orbitals hold 8.77 electrons, and dxy + dx²−y² − (dxz + dyz)/2 − dz² is +0.03, with z along the axis of Vzz. These counts move charge from anions to cations, so they compare only between sites with like neighbours, and to about 0.03 electron. A positive imbalance makes Vzz more positive, but uneven p orbitals, which aren't counted, often outweigh it.", "The isomer shift is against Ir metal, from the density at the nucleus by a straight line that is fitted to the measured shifts of 7 sites. So few sites make the known error itself unsure, and five of them are complex ions, which we calculated in salts of our own choice."]}, "run_times": {"this_property": ["r²SCAN single point with electric field gradients (8 atoms, 2,860 k-points): 1.9 min on 4 vCPUs (Intel Xeon).", "r²SCAN single point with electric field gradients on a coarser k-mesh as a check (8 atoms, 1,296 k-points): 38 s on 4 vCPUs (Intel Xeon).", "r²SCAN single point (8 atoms, 672 k-points): 36 s on 4 vCPUs (AMD EPYC).", "Together these used 12 vCPU-minutes."]}}